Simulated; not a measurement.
{"formula": "LiZn2F5", "space_group": "Cmcm", "property": "effective masses", "method": {"name": "r²SCAN without spin–orbit coupling or phonons, as the bare bands' conductivity masses, averaged over each edge's carriers at 300 K", "program": "The DFT code and BoltzTraP2 26.3.1", "known_error": "We have no test on bands as narrow as its holes', whose masses depend strongly on the functional, and whose real carriers often hop as small polarons, while in our tests the electrons' masses of 12 semiconductors were 8% off HSE06's."}, "notes": ["A carrier's mass is the harmonic mean over directions.", "The distance to the next band is the least at one k-point, among the states within 0.1 eV of the edge.", "Values are capped at 50 mₑ. A heavier mass is only rough, and the interpolation's noise can make it far too light.", "Coordinates of k are in the reciprocal axes of the conventional cell.", "The remaining notes are on the crystal's structure and ground state.", "The gap of a halide in r²SCAN is typically 25 to 35% too narrow, by our tests."], "structure": {"cell": {"a": 3.896, "b": 9.962, "c": 9.979}, "sites": [["Li", "4c", 0, 0.1848, 0.25], ["Zn", "8f", 0, 0.1373, 0.5681], ["F", "4c", 0, 0.7708, 0.25], ["F", "8f", 0, 0.0534, 0.1163], ["F", "8f", 0, 0.3137, 0.064]], "relaxed_in": "r²SCAN", "starting_structure": "a calculated one from the Alexandria database"}, "values": {"electron_mass_mₑ": 0.55, "electron_masses_by_direction_mₑ": {"along a": 0.52, "along c": 0.55, "along b": 0.58}, "electron_density_of_states_mass_mₑ": 0.55, "effective_density_of_conduction_states_at_300_K_per_cm3": 1e+19, "conduction_bottom_at": "Γ", "distance_to_the_next_conduction_band_eV": 1.34, "hole_mass_mₑ": 3.2, "hole_masses_by_direction_mₑ": {"along c": 1.8, "along a": 2.7, "along b": "over 50"}, "hole_density_of_states_mass_mₑ": 7.2, "effective_density_of_valence_states_at_300_K_per_cm3": 4.9e+20, "valence_top_at": "zone-boundary point k = (0.5, 0.5, 0)", "distance_to_the_next_valence_band_eV": 0.03}, "ground_state": {"method": "r²SCAN", "program": "dft", "energy_above_hull_meV_per_atom": 39, "magnetic_order": "none"}, "notes_on_the_results": {"notes": ["Holes, whose edge lies at the zone-boundary point k = (0.5, 0.5, 0): 1.77 mₑ along c, 2.67 along a and 180 along b, with a harmonic mean of 3.17. Their density-of-states mass, with all bands and valleys, is 7.22 mₑ. At the edge's own wavevector, the next band lies 0.07 eV lower. Among the states within 0.1 eV of the edge, that vertical distance falls to about 0.03 eV."]}, "run_times": {"this_property": ["r²SCAN single point with band energies, 5 runs (16 atoms, 48 k-points): from 4 s (bands at 68 k-points) to 15 s (bands at 251 k-points) on 16 vCPUs, summing to 45 s.", "r²SCAN single point with band energies (16 atoms, 48 k-points, bands at 1 k-point): 13 s on 4 vCPUs (Intel Xeon).", "BoltzTraP2, band interpolation and Boltzmann transport (16 atoms, 5 bands, 559 irreducible k-points): 6 s on 4 vCPUs (AMD EPYC).", "Together these used 13 vCPU-minutes."]}}